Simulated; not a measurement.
{"formula": "CaFeCoB2", "space_group": "I-4m2", "property": "altermagnetism and spin splitting", "method": {"name": "r²SCAN", "program": "dft", "known_error": "Its classing of a given order agreed with a second analysis for all 137 antiferromagnets in our tests, so it is as sure as the calculated order and structure."}, "notes": ["The remaining notes are on the crystal's structure and ground state.", "r²SCAN puts the magnetic metals Cr, Fe and Co too low in energy beside many of their compounds, so one that has been made can seem unstable, most of all where that element is among its competing phases.", "r²SCAN can give a metal moments that are too large, or that the real one lacks, and can choose the wrong order."], "caution": "The crystal's structure or ground state is in some doubt; see the notes after the results.", "values": {"is_altermagnet": false, "largest_spin_moment_within_a_sphere_μB": 1.22}, "structure": {"cell": {"a": 3.603, "c": 9.804}, "sites": [["Ca", "2a", 0, 0, 0], ["Fe", "2c", 0, 0.5, 0.25], ["Co", "2d", 0, 0.5, 0.75], ["B", "4e", 0, 0, 0.3268]], "relaxed_in": "r²SCAN", "starting_structure": "a calculated one from the Alexandria database"}, "ground_state": {"method": "r²SCAN", "program": "dft", "energy_above_hull_meV_per_atom": 94, "magnetic_order": "antiferromagnetic"}, "notes_on_the_results": {"notes": ["In the calculated order, spins are parallel out to 5.52 Å, and opposed in half of the Fe–Fe pairs at 7.21 Å and in half at 7.52 Å. That leaves out the Fe atoms with smaller moments. The real crystal's pattern can be another.", "It isn't an altermagnet, since a translation takes one spin's atoms to the other's, which makes the two spins' bands the same at every k-point. None of the orders that were searched is one.", "The remaining notes are on the crystal's structure and ground state.", "In its magnetic order, a distortion shifts atoms by up to 0.04 Å, which is averaged out in the structure that is given."]}}